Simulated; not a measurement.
{"formula": "IrNb15S32", "space_group": "P1", "property": "relaxed structure and formation energy", "method": {"name": "r²SCAN+rVV10", "program": "dft", "known_error": "On layered crystals in our tests, it missed measured formation enthalpies by 0.08 eV per atom and volumes by 1.9% on average. Its competing phases and elements may have used any of our builds. Put on one zero, their energies agreed within 0.13 meV per atom in nine of ten, but about one magnetic run in fifty ended in another state."}, "notes": ["DFT took every step of the relaxation. No distortion of lower symmetry was looked for, except any that an order of spins or orbitals brings, so the crystal may be unstable against one.", "The values with spin–orbit coupling rest on a further run, with no atom moved and the spins started along c. All the others leave it out.", "The hull is built from a list of measured and predicted phases of these elements, in the same method. Most of those were relaxed by a learned potential and then loosely by DFT, which in a few left the potential's cell as it was.", "In our tests the cohesive energies of 22 transition metals missed by 0.4 eV per atom on average, and a compound carries its elements' errors in proportion.", "The states at the Fermi level are averaged over about 0.1 eV.", "A label such as Nb1 counts that element's sites, in the structure's order.", "The formation energy is relative to fcc Ir, bcc Nb and orthorhombic S₈.", "r²SCAN+rVV10 can give a metal moments that are too large, or that the real one lacks, and can choose the wrong order."], "caution": "Some of these results are doubtful; see the notes after them.", "values": {"formation_energy_eV_per_atom": -1.142, "energy_above_hull_meV_per_atom": 43, "cohesive_energy_eV_per_atom": 5.47, "band_gap_eV": 0.0, "states_at_fermi_level_per_eV_per_atom": 0.22, "unenhanced_sommerfeld_coefficient_mJ_per_K2_per_mol_of_atoms": 0.53, "density_g_per_cm3": 4.59, "volume_Å3_per_atom": 19.69, "magnetic_order": "antiferromagnetic", "kind_of_order_is_decided_in_this_method": false, "net_moment_μB_per_formula_unit": 0.0, "formation_energy_with_spin_orbit_eV_per_atom": -1.142, "band_gap_with_spin_orbit_eV": 0.0, "states_at_fermi_level_with_spin_orbit_per_eV_per_atom": 0.23, "dimensions_of_bonding": 2, "is_polar": true, "nearest_neighbours_Å": {"Nb–S": 2.33, "Ir–S": 2.39}, "neighbours": {"Ir": "6 S at 2.39 to 2.44 Å and 3 Nb (1 at 2.97, 1 at 3.03 and 1 at 3.17 Å) [IrS₆ octahedron, angles 82 to 104°]", "Nb1, Nb8 and Nb15": "6 S at 2.41 to 2.59 Å and 5 Nb at 3.12 to 3.48 Å [NbS₆ octahedron, angles 81 to 100°]", "Nb2, Nb4, Nb7, Nb10 and Nb13": "6 S at 2.35 to 2.70 Å and 2 Nb at 3.14 to 3.31 Å [NbS₆ octahedron, uneven bonds, angles 78 to 103°]", "Nb3 and Nb14": "6 S at 2.40 to 2.60 Å, 1 Ir at 2.97 to 3.17 Å and 3 Nb at 3.07 to 3.30 Å [NbS₆ octahedron, angles 82 to 103°]", "Nb5": "6 S at 2.35 to 2.63 Å, 1 Ir at 3.03 Å and 2 Nb at 3.11 and 3.30 Å [NbS₆ octahedron, uneven bonds, angles 81 to 101°]", "Nb6 and Nb12": "6 S at 2.41 to 2.58 Å and 4 Nb at 3.14 to 3.26 Å [NbS₆ octahedron, angles 82 to 99°]", "Nb9 and Nb11": "6 S at 2.33 to 2.63 Å and 1 Nb at 3.07 to 3.12 Å [NbS₆ octahedron, uneven bonds, angles 81 to 104°]", "S1, S3, S5, S8, S10, S13, S14, S18, S22, S24, S25 and S27": "3 Nb at 2.35 to 2.56 Å", "S2": "2 Nb at 2.35 and 2.70 Å and 1 Ir at 2.41 Å", "S4, S6, S7, S11, S12, S15, S21, S26, S28 and S31": "3 Nb at 2.37 to 2.63 Å", "S9, S23, S29, S30 and S32": "1 Ir at 2.39 to 2.44 Å and 2 Nb at 2.41 to 2.53 Å", "S16, S17 and S19": "3 Nb at 2.37 to 2.59 Å", "S20": "3 Nb (1 at 2.33 and 2 at 2.63 Å)"}, "lowest_mixture_of_other_formulas": [{"formula": "NbS2", "space_group": "P6_3/mmc", "share_of_atoms": 0.875, "formation_energy_eV_per_atom": -1.225, "structure_is_from": "the Materials Project"}, {"formula": "NbIrS4", "space_group": "Pmn2_1", "share_of_atoms": 0.125, "formation_energy_eV_per_atom": -0.906, "structure_is_by_analogy": true}], "energy_above_that_mixture_meV_per_atom": 43}, "structure": {"cell": {"a": 8.983, "b": 8.964, "c": 13.223, "alpha": 106.37, "beta": 107.17, "gamma": 98.42}, "sites": [["Ir", "1a", -0.0047, -0.0038, -0.0011], ["Nb", "1a", 0.1012, 0.8811, 0.5002], ["Nb", "1a", 0.0913, 0.4199, 0.9983], ["Nb", "1a", 0.2189, 0.7833, 0.9974], ["Nb", "1a", 0.2338, 0.2902, 0.5008], ["Nb", "1a", 0.323, 0.1289, 0.9952], ["Nb", "1a", 0.3348, 0.6398, 0.4983], ["Nb", "1a", 0.4606, 0.9868, 0.4968], ["Nb", "1a", 0.4842, 0.4874, 1.0009], ["Nb", "1a", 0.616, 0.8602, 0.0024], ["Nb", "1a", 0.6179, 0.4131, 0.502], ["Nb", "1a", 0.7118, 0.2563, 0.0052], ["Nb", "1a", 0.7417, 0.7592, 0.5], ["Nb", "1a", 0.8451, 0.109, 0.4986], ["Nb", "1a", 0.8561, 0.6493, 0.9969], ["Nb", "1a", 0.975, 0.5184, 0.499], ["S", "1a", 0.0035, 0.7862, 0.6332], ["S", "1a", 0.0676, 0.116, 0.8732], ["S", "1a", 0.0738, 0.6133, 0.3654], ["S", "1a", 0.122, 0.1585, 0.623], ["S", "1a", 0.1278, 0.6715, 0.1329], ["S", "1a", 0.2056, 0.9966, 0.3768], ["S", "1a", 0.2096, 0.4948, 0.8763], ["S", "1a", 0.248, 0.5414, 0.6337], ["S", "1a", 0.2544, 0.0384, 0.1368], ["S", "1a", 0.333, 0.3716, 0.3709], ["S", "1a", 0.3377, 0.8682, 0.8758], ["S", "1a", 0.3662, 0.4079, 0.125], ["S", "1a", 0.3713, 0.9102, 0.634], ["S", "1a", 0.4492, 0.2253, 0.8676], ["S", "1a", 0.4549, 0.7363, 0.3711], ["S", "1a", 0.4953, 0.2798, 0.6172], ["S", "1a", 0.4981, 0.7759, 0.1224], ["S", "1a", 0.5748, 0.605, 0.8677], ["S", "1a", 0.5826, 0.1198, 0.3818], ["S", "1a", 0.6172, 0.1496, 0.1231], ["S", "1a", 0.6219, 0.6632, 0.6272], ["S", "1a", 0.7057, 0.4888, 0.3638], ["S", "1a", 0.7252, 0.992, 0.8856], ["S", "1a", 0.7443, 0.028, 0.6281], ["S", "1a", 0.7577, 0.532, 0.1277], ["S", "1a", 0.8232, 0.3676, 0.8725], ["S", "1a", 0.829, 0.8581, 0.3644], ["S", "1a", 0.8726, 0.4038, 0.6241], ["S", "1a", 0.8882, 0.9157, 0.1306], ["S", "1a", 0.9539, 0.7367, 0.863], ["S", "1a", 0.9555, 0.2415, 0.377], ["S", "1a", 0.9971, 0.2616, 0.1085]], "relaxed_in": "r²SCAN+rVV10", "before_relaxation": {"source": "a calculated one from the Materials Project", "space_group": "P1", "cell": {"a": 8.996, "b": 9.016, "c": 13.642, "alpha": 106.25, "beta": 106.36, "gamma": 98.51}, "sites": [["Ir", "1a", 0, 0, 0], ["Nb", "1a", 0.1013, 0.8783, 0.4997], ["Nb", "1a", 0.1019, 0.4178, 0.9983], ["Nb", "1a", 0.214, 0.7832, 0.9989], ["Nb", "1a", 0.2293, 0.287, 0.5004], ["Nb", "1a", 0.3267, 0.1424, 0.9994], ["Nb", "1a", 0.3341, 0.6397, 0.4983], ["Nb", "1a", 0.4632, 0.989, 0.4971], ["Nb", "1a", 0.4864, 0.5009, 0.9996], ["Nb", "1a", 0.6039, 0.8616, 0.0023], ["Nb", "1a", 0.6156, 0.4103, 0.5016], ["Nb", "1a", 0.7149, 0.2547, 0.0024], ["Nb", "1a", 0.7425, 0.7584, 0.5], ["Nb", "1a", 0.8468, 0.1101, 0.4982], ["Nb", "1a", 0.8535, 0.6385, 0.9983], ["Nb", "1a", 0.9762, 0.5215, 0.4985], ["S", "1a", 0.0018, 0.7856, 0.6318], ["S", "1a", 0.0696, 0.12, 0.8758], ["S", "1a", 0.0755, 0.6133, 0.3661], ["S", "1a", 0.1213, 0.1568, 0.6207], ["S", "1a", 0.1266, 0.669, 0.1306], ["S", "1a", 0.2074, 0.9969, 0.3791], ["S", "1a", 0.2098, 0.5002, 0.8761], ["S", "1a", 0.246, 0.5402, 0.631], ["S", "1a", 0.2533, 0.0408, 0.1354], ["S", "1a", 0.3331, 0.3717, 0.3738], ["S", "1a", 0.3363, 0.8734, 0.8797], ["S", "1a", 0.3686, 0.414, 0.1258], ["S", "1a", 0.3702, 0.9094, 0.6313], ["S", "1a", 0.4509, 0.2325, 0.8724], ["S", "1a", 0.4569, 0.7362, 0.3744], ["S", "1a", 0.4936, 0.2793, 0.6151], ["S", "1a", 0.4975, 0.779, 0.1247], ["S", "1a", 0.5764, 0.6095, 0.8693], ["S", "1a", 0.584, 0.1196, 0.3835], ["S", "1a", 0.6147, 0.1521, 0.1205], ["S", "1a", 0.6197, 0.6622, 0.6239], ["S", "1a", 0.7069, 0.4893, 0.3667], ["S", "1a", 0.7294, 0.9932, 0.8884], ["S", "1a", 0.7443, 0.027, 0.6255], ["S", "1a", 0.7563, 0.5293, 0.1256], ["S", "1a", 0.827, 0.3685, 0.8746], ["S", "1a", 0.8306, 0.8581, 0.3668], ["S", "1a", 0.8707, 0.4023, 0.6202], ["S", "1a", 0.881, 0.9133, 0.1227], ["S", "1a", 0.9537, 0.741, 0.8676], ["S", "1a", 0.9555, 0.242, 0.3787], ["S", "1a", 0.9966, 0.2637, 0.1077]]}}, "notes_on_the_results": {"notes": ["Through its 6 S, Ir shares edges with 6 Nb. Through its 6 S, each Nb shares edges with 0 to 1 Ir and 5 to 6 Nb.", "The strongest bonds, judged by their lengths, form layers, and the shortest contact between those is S–S at 3.34 Å.", "Started from a learned potential's guess instead, DFT ends with 3 of the 48 atoms over 0.15 Å from the places that are given, by up to 0.33 Å for Nb, and with other spins. That is 35 meV lower for all 48 atoms together, though on another k-mesh.", "Another structure of this formula, one from the Materials Project in space group C2/m, lies 6 meV per atom above the crystal.", "The magnetic order is undecided, since the lowest states are too close to rank with confidence.", "Any gap is under 0.05 eV, as the valence and conduction bands touch or nearly do."]}, "run_times": {"relaxation_and_ground_state": ["The learned potential PET-MAD, first guess at the structure, which DFT may not use (48 atoms): 14 s on 4 vCPUs (Intel Xeon).", "r²SCAN+rVV10 single point, 35 runs: from 23 s (48 atoms, 45 k-points, light settings) to 8.3 min (96 atoms, 24 k-points, spin-polarised, light settings) on 16 vCPUs, summing to 1.9 h.", "r²SCAN+rVV10 single point, 27 runs (spin-polarised): from 5 s (48 atoms, 12 k-points) to 13 s (96 atoms, 24 k-points, light settings) on one H100 GPU, summing to 4.1 min.", "r²SCAN+rVV10 relaxation (48 atoms, 48 k-points, spin-polarised, 13 steps): 11 min on 16 vCPUs (AMD EPYC 9R45).", "r²SCAN+rVV10 relaxation, 5 runs (spin-polarised): from 21 s (48 atoms, 60 k-points, 7 steps) to 81 s (96 atoms, 144 k-points, 9 steps) on one H100 GPU, summing to 3.7 min.", "r²SCAN+rVV10 relaxation, 6 runs (spin-polarised): from 12 min (48 atoms, 288 k-points, 5 steps) to 48 min (96 atoms, 144 k-points, 10 steps) on 32 vCPUs, summing to 2.3 h.", "r²SCAN+rVV10 single point with band energies (96 atoms, 144 k-points, bands at 113 k-points, spin-polarised): 14 min on 32 vCPUs (AMD EPYC).", "r²SCAN+rVV10 single point with density of states (96 atoms, 18 k-points, 144-point k-mesh for the density of states, spin-polarised): 2.4 min on one H100 GPU.", "r²SCAN+rVV10+SOC single point with density of states (96 atoms, 18 k-points, 144-point k-mesh for the density of states): 5.3 h on 32 vCPUs (AMD EPYC).", "Together these used 286 vCPU-hours and 10 min of an H100."]}}